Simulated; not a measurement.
{"material": "amorphous Zn₅₆Ga₂₄In₁₀Sn₁₀ oxide", "family": "amorphous oxide semiconductors", "design": {"base": "Zn", "second": "In", "second_percent": 10, "third": "Ga", "third_percent": 24, "fourth": "Sn", "fourth_percent": 10}, "nominal_atomic_percent": {"Ga": 10.57, "In": 4.41, "O": 55.95, "Sn": 4.41, "Zn": 24.67}, "method": "One cell of this glass, which learned potentials quenched from the melt and DFT then relaxed. One cell's values scatter about the glass's. Springs kept the hot anions from pairing. So fast a quench leaves more disorder than a real glass has, and the composition may really crystallise or unmix. VASP then calculated the cells in r²SCAN+rVV10 at one k-point, without spin. A cell counts as relaxed if no force is over 0.15 eV/Å. A learned potential proposes how the ions follow a strain or a field, and directions in which it slides are pinned. That can leave one cell's modulus a fifth too high. The moduli are Voigt's averages, an upper bound. Neighbours are counted within 1.32 times the cation's usual distance to its three nearest anions, and their means are over the cations. The mean bond length averages each kind of bond's median. The formation energy is from the elements' crystals and molecules, whose runs had their own cutoff and k-meshes, with no correction. The electrons' responses are plain r²SCAN's. ε∞ is from our DFT code, by perturbation theory on a 3×3×3 mesh, with the cells as VASP had relaxed them. The ions' part of κ is VASP's, with Born charges from a finite field at one k-point. The spectrum is VASP's, of independent electrons on a 3×3×3 mesh, with the empty bands raised by HSE06's shift. Tauc's line is fitted where α is 30,000 to 200,000 per cm, and no gap is given where it ends well below the cells' lowest transitions. The index is at 633 nm, from our DFT code's ε∞, with that spectrum's dispersion.", "check_against_measurements": {"summary": "Against measurements on dense films and bulk glasses of oxides and oxynitrides, this method's mean error, and its root-mean-square error in a change, were: density 1% low and 5% (45 cases); Young's modulus 18% low and 21% (29 cases); index 1% high and 3% (34 cases); dielectric constant κ 3% low and 37% (76 cases); Tauc gap 13% low and 23% (31 cases, and 1 with no value). Over amorphous materials of all sorts, they were 1% high and 2% for 50 bond lengths, and 1% high and 13% for 53 coordination numbers. No formation energy or thermal conductivity was compared. Those cases had ε∞ from VASP's finite field at one k-point, so the index and κ with our DFT code's ε∞ haven't been compared with measurements.", "properties": {"density": {"bar": "met", "least_change_taken_as_resolved": "12%"}, "Young's modulus": {"bar": "missed, with an error in a change of 21% (23% among films), against a bar of 11% and 64% for predicting no change", "least_change_taken_as_resolved": "26%"}, "refractive index": {"bar": "missed, with an error in a change of 4.1% among films, against a bar of 3.5% and 19% for predicting no change", "least_change_taken_as_resolved": "7%"}, "dielectric constant κ": {"bar": "missed, with an error in a change of 37% (45% among films), against a bar of 15% and 90% for predicting no change", "least_change_taken_as_resolved": "57%"}, "mean bond length": {"bar": "missed, with an error in a change of 2.7% among films, against a bar of 2% and 22% for predicting no change", "least_change_taken_as_resolved": "4%"}, "mean coordination number": {"bar": "missed, with an error in a change of 13% (15% among films), against a bar of 10% and 69% for predicting no change", "least_change_taken_as_resolved": "17%"}}}, "atoms_in_the_cell": {"Ga": 11, "In": 5, "O": 57, "Sn": 4, "Zn": 25}, "density_g_per_cm3": 5.825, "youngs_modulus_gpa": 103.326, "mean_coordination": 4.556, "mean_bond_length_angstrom": 1.996, "formation_energy_ev_per_atom": -1.73, "static_dielectric_constant": 14.457, "refractive_index": 2.092, "bulk_modulus_gpa": 100.532, "shear_modulus_gpa": 38.882, "electronic_dielectric_constant": 4.139, "hse06_gap_between_levels_at_gamma_ev": 2.283, "failures": [], "structure_from_the_learned_potential": {"cubic_cell_side_angstrom": 10.78, "positions_angstrom": {"Ga": [[1.544, 7.956, 5.232], [9.289, 1.088, 7.315], [5.228, 8.419, 8.84], [0.355, 4.465, 10.12], [9.142, 10.151, 9.629], [0.445, 5.954, 7.439], [10.265, 5.516, 4.385], [3.034, 6.599, 9.493], [4.585, 2.47, 6.657], [9.438, 9.744, 4.909], [0.008, 7.461, 10.586]], "In": [[10.441, 3.498, 2.131], [8.754, 4.139, 7.253], [6.859, 8.135, 3.588], [0.979, 9.539, 7.867], [0.769, 9.728, 2.601]], "O": [[4.044, 2.985, 1.546], [8.254, 8.343, 5.105], [0.456, 3.882, 4.105], [7.862, 9.819, 0.187], [10.42, 8.811, 9.389], [3.04, 10.084, 6.693], [1.229, 6.32, 9.534], [5.895, 1.294, 5.956], [7.737, 3.487, 5.509], [7.009, 4.23, 9.391], [1.07, 4.996, 1.04], [10.138, 4.975, 8.604], [3.673, 8.245, 9.946], [9.771, 0.716, 0.142], [8.286, 10.336, 7.974], [6.195, 6.127, 4.172], [2.198, 10.657, 9.363], [9.079, 2.04, 3.084], [2.238, 9.279, 4.034], [6.597, 4.95, 1.224], [3.301, 7.12, 5.298], [9.182, 5.144, 2.975], [8.234, 2.28, 8.309], [6.319, 7.846, 1.666], [7.172, 5.82, 7.19], [3.769, 1.089, 3.687], [10.336, 2.54, 6.574], [1.009, 8.083, 1.203], [9.85, 5.731, 6.138], [5.896, 8.687, 7.059], [4.152, 5.296, 10.221], [1.245, 2.949, 9.391], [4.2, 6.699, 7.979], [9.154, 6.74, 0.13], [1.746, 10.702, 1.099], [4.993, 4.284, 6.987], [0.241, 9.502, 5.819], [4.477, 10.71, 1.142], [9.57, 9.695, 3.056], [1.768, 4.723, 6.878], [6.995, 0.218, 3.139], [5.14, 9.052, 4.175], [0.901, 0.873, 3.971], [6.833, 1.789, 0.097], [10.671, 0.527, 8.475], [1.214, 2.361, 1.232], [3.517, 6.13, 2.037], [6.34, 7.179, 9.657], [1.319, 7.552, 7.101], [8.761, 0.617, 5.509], [2.744, 2.123, 6.159], [6.312, 3.082, 3.263], [3.802, 4.397, 4.601], [9.565, 3.739, 0.203], [4.592, 2.011, 8.422], [5.447, 10.257, 9.059], [0.736, 6.829, 3.979]], "Sn": [[0.918, 1.172, 10.373], [2.459, 0.321, 5.018], [5.712, 5.476, 8.664], [7.366, 1.777, 4.4]], "Zn": [[6.336, 4.84, 5.605], [3.094, 9.635, 0.259], [5.082, 10.494, 2.963], [1.24, 2.88, 7.481], [8.139, 5.115, 0.04], [1.607, 6.567, 2.227], [7.457, 7.577, 6.619], [6.486, 10.626, 7.278], [4.386, 2.976, 3.504], [6.1, 10.722, 0.129], [3.775, 0.294, 8.407], [4.218, 6.235, 3.804], [6.323, 2.396, 9.06], [5.218, 6.365, 1.021], [7.303, 4.872, 3.042], [5.964, 3.093, 1.197], [10.352, 2.071, 4.662], [3.471, 5.592, 6.481], [2.932, 1.373, 1.809], [8.601, 0.269, 1.951], [4.357, 8.672, 5.845], [7.65, 7.902, 0.303], [8.645, 2.228, 10.268], [2.963, 4.42, 0.977], [2.06, 3.805, 5.038]]}}, "structure_relaxed_by_dft": {"cubic_cell_side_angstrom": 10.754, "positions_angstrom": {"Ga": [[1.551, 7.947, 5.223], [9.279, 1.073, 7.29], [5.221, 8.392, 8.818], [0.35, 4.444, 10.096], [9.115, 10.099, 9.601], [0.435, 5.941, 7.431], [10.209, 5.537, 4.373], [3.025, 6.574, 9.451], [4.562, 2.464, 6.643], [9.422, 9.724, 4.898], [0.034, 7.431, 10.561]], "In": [[10.404, 3.504, 2.129], [8.716, 4.121, 7.24], [6.858, 8.156, 3.585], [1.005, 9.523, 7.853], [0.757, 9.689, 2.601]], "O": [[4.026, 2.971, 1.532], [8.255, 8.312, 5.1], [0.441, 3.902, 4.088], [7.841, 9.778, 0.188], [10.423, 8.788, 9.368], [3.041, 10.062, 6.69], [1.22, 6.285, 9.495], [5.884, 1.288, 5.949], [7.711, 3.483, 5.493], [6.999, 4.19, 9.358], [1.053, 4.995, 1.049], [10.086, 4.95, 8.591], [3.675, 8.207, 9.948], [9.749, 0.695, 0.138], [8.288, 10.264, 7.932], [6.186, 6.139, 4.162], [2.202, 10.623, 9.36], [9.052, 2.04, 3.069], [2.254, 9.265, 4.014], [6.558, 4.95, 1.194], [3.294, 7.098, 5.274], [9.139, 5.153, 2.951], [8.202, 2.243, 8.284], [6.309, 7.839, 1.674], [7.16, 5.798, 7.191], [3.755, 1.104, 3.685], [10.304, 2.554, 6.559], [1.052, 8.073, 1.191], [9.802, 5.736, 6.134], [5.904, 8.654, 7.041], [4.127, 5.247, 10.166], [1.258, 2.938, 9.377], [4.199, 6.695, 7.947], [9.15, 6.713, 0.133], [1.723, 10.68, 1.113], [4.98, 4.275, 6.965], [0.265, 9.505, 5.807], [4.448, 10.671, 1.137], [9.526, 9.655, 3.036], [1.76, 4.709, 6.87], [6.977, 0.206, 3.134], [5.134, 9.046, 4.182], [0.885, 0.871, 3.964], [6.823, 1.764, 0.109], [10.678, 0.541, 8.438], [1.203, 2.369, 1.234], [3.514, 6.123, 2.01], [6.32, 7.138, 9.659], [1.326, 7.541, 7.094], [8.732, 0.621, 5.491], [2.719, 2.125, 6.144], [6.297, 3.085, 3.238], [3.777, 4.4, 4.584], [9.531, 3.719, 0.207], [4.558, 2.025, 8.422], [5.456, 10.237, 9.033], [0.706, 6.856, 3.961]], "Sn": [[0.919, 1.166, 10.356], [2.45, 0.322, 5.008], [5.694, 5.439, 8.643], [7.347, 1.78, 4.377]], "Zn": [[6.32, 4.85, 5.584], [3.056, 9.583, 0.284], [5.052, 10.473, 2.954], [1.244, 2.855, 7.471], [8.118, 5.098, 0.026], [1.611, 6.549, 2.236], [7.478, 7.55, 6.62], [6.486, 10.588, 7.241], [4.376, 2.986, 3.488], [6.079, 10.678, 0.146], [3.777, 0.293, 8.41], [4.22, 6.229, 3.778], [6.307, 2.351, 9.034], [5.197, 6.384, 0.983], [7.261, 4.884, 3.012], [5.944, 3.087, 1.176], [10.322, 2.079, 4.655], [3.461, 5.574, 6.459], [2.909, 1.373, 1.814], [8.572, 0.275, 1.922], [4.352, 8.641, 5.843], [7.644, 7.863, 0.316], [8.628, 2.208, 10.239], [2.951, 4.408, 0.957], [2.037, 3.8, 5.033]]}}, "run_times": ["r²SCAN response to a field in our DFT code, 4 runs (98 to 102 atoms): 27 to 31 s each on one H100."]}